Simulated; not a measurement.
{"formula": "CaCo3B2", "space_group": "P6/mmm", "property": "orbital make-up of the electronic states", "method": {"name": "r²SCAN, with Löwdin's projections of the states", "program": "our DFT code", "known_error": "In our tests on 61 crystals, our DFT code and VASP agreed within 0.05 eV on a centre and 1 point on a share nine times in ten, but another choice of orbitals often changes a share by 10 to 60% of itself, and typically moves a centre by 0.1 eV, or by 0.3 for an early metal's d and 0.7 for a metal's p."}, "notes": ["Our DFT code projects the states on free atoms' orbitals, made orthogonal by Löwdin's method, and our own script averages over energy, so counts and shares are approximate.", "A shell's centre is the mean energy of the middle 80% of its filled states, over all its element's atoms, and its marks are the means around their 10% and 90% points. Its count includes its share of the bonds, so a formally empty shell has one too.", "Energies are from the Fermi level, and states are counted down to −12 eV, or −17 for B 2p. A shell may have gaps between its marks, so its centre is a mean and needn't be a level. Weight in a distant band can pull a mark far out, and the centre too.", "Densities of states are of both spins, and are converged to about 5%, except beside narrow peaks and in dips. Those at the Fermi level are averaged over about 0.1 eV, so beside a steep edge they take in its tail.", "The rest of the states lies in shells that aren't named, such as most elements' outer s, or in no orbital, as between the atoms. Most metals' empty p shells aren't projected on, so their neighbours' counts and shares take in part of that weight.", "The empty d shell of Ca is projected on for the shares, and not for the counts.", "The d shell of Ca is wide enough to take in part of the neighbours' states, so its weight at the Fermi level can be too high.", "The remaining notes are on the crystal's structure and ground state.", "r²SCAN puts the magnetic metals Cr, Fe and Co too low in energy beside many of their compounds, so one that has been made can seem unstable, most of all where that element is among its competing phases."], "structure": {"cell": {"a": 5.167, "c": 2.739}, "sites": [["Ca", "1a", 0, 0, 0], ["Co", "3g", 0.5, 0, 0.5], ["B", "2c", "1/3", "2/3", 0]], "relaxed_in": "r²SCAN", "starting_structure": "a calculated one, made by putting other elements into a structure from the Materials Project or the Crystallography Open Database and relaxing it with the learned potential PET-OMat"}, "values": {"filled_shells": {"Co 3d": {"electrons_per_atom": 7.9, "centre_eV": -2.04, "lower_mark_eV": -4.4, "upper_mark_eV": -0.8}, "B 2p": {"electrons_per_atom": 2.7, "centre_eV": -4.05, "lower_mark_eV": -6.7, "upper_mark_eV": -1.8}}, "states_at_the_fermi_level_per_eV_per_atom": 0.27, "mean_states_per_eV_per_atom_in_ranges_from_the_fermi_level": {"−1.5 to 0 eV": 1.25, "−0.3 to 0 eV": 0.26, "0 to 0.3 eV": 0.36, "0 to 1.5 eV": 0.44}, "shares_at_the_fermi_level_percent": {"Co 3d": 66, "B 2p": 14, "Ca 3d": 8, "the rest": 11}, "states_at_the_fermi_level_per_eV_per_atom_of_its_element": {"Ca 3d": 0.13, "Co 3d": 0.36, "B 2p": 0.12}}, "ground_state": {"method": "r²SCAN", "program": "our DFT code", "energy_above_hull_meV_per_atom": 75, "magnetic_order": "none"}, "notes_on_the_results": {"notes": ["Within 1.5 eV of the Fermi level the density of states, per eV and atom and averaged over about 0.1 eV, is highest (2.45) at −1.00 eV. It stays above half of that from −1.58 to −0.73 eV, which reaches beyond those 1.5 eV. Within 1.5 eV of the Fermi level it is lowest (0.24) at −0.05 eV."]}, "run_times": {"this_property": ["Our DFT code, r²SCAN single point with density of states, 2 runs (6 atoms, 832 k-points, 5,400-point k-mesh for the density of states): 24 to 29 s each on 4 vCPUs.", "Of these, the runs added for the analysis of the shells (methods run: r²SCAN) used 96 vCPU-seconds.", "Of these, the runs added for the analysis of the Fermi level (methods run: r²SCAN) used 1.9 vCPU-minutes.", "A calculation may also rest on runs that weren't added for it."]}}